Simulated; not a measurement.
{"fragment": "IrO(MeCp)", "formula": "IrC6H7O", "abbreviations": {"MeCp": "methylcyclopentadienyl, C6H7"}, "face": "Ir(211)", "about": "Part of a network of reactions for the thermal atomic layer deposition of Ir on itself. The slab was cut from the crystal at rev-vdW-DF2's lattice (a = 3.859 Å), and is 8.5 Å thick, with its lowest 50% of atoms held. It has (111) terraces three atoms wide, between (100) steps. In rev-vdW-DF2's tests of this slab with Cl, CO and an adatom, a finer k-mesh than the energies' moved an energy of adsorption by up to 0.008 eV (0.4%), a wider cell (where the site was the same) by 0.009 eV (0.5%), and more held layers by 0.02 eV (1.2%), where the percentages are of those energies' mean size.", "method": "Plane-wave PAW DFT. rev-vdW-DF2 made the structures and vibrations, from starts that learned potentials proposed, and r²SCAN+rVV10, optB88-vdW and RPBE are single points on those structures. optB88-vdW is close kin to rev-vdW-DF2, so their agreement shows little, and RPBE has no dispersion, so it binds large fragments too weakly. A star marks what is adsorbed. Each fragment is alone in its cell on a clean face, where a film that grows is crowded and rough. Energies are electronic, with no zero-point energy unless they say so. The slab is Ir72, with its lowest 36 atoms held, in a cell of 1.09 nm² by 27.5 Å, with a dipole correction. Its k-mesh is 2×2 shifted for structures and 3×3 shifted for energies, which are extrapolated from a Gaussian smearing of 0.2 eV. Each energy had a search for lower electronic states. rev-vdW-DF2's also tested for a magnet, and the other methods have spin only where it found one. Free molecules and solids were relaxed in rev-vdW-DF2 too, in cells and meshes of their own, and each method has one cutoff for them and the slab. Atoms count as bonded within 1.22 times the sum of their covalent radii plus 0.1 Å, and hollows of different stacking aren't told apart. Wavenumbers are with the slab held still, so by the reduced mass the stretch of a bond to one of its atoms is too low, by up to about half where that atom is much the lighter.", "search": "The learned potential PET-MAD relaxed 112 starts, which were made by docking it at random sites. It then tried 96 changes to the lowest. Another learned potential relaxed 144 more starts. DFT relaxed 5 of the proposed structures.", "known_errors": ["Against 9 binding energies of H, O and small molecules on Ru, Rh and Ir, derived from measurements, the mean absolute error was 0.33 eV (29% of the mean size) in rev-vdW-DF2, 0.49 (43%) in r²SCAN+rVV10, 0.33 (29%) in optB88-vdW and 0.29 (25%) in RPBE. In rev-vdW-DF2, all of them were too strong. RPBE's error is mostly that of NH₃ and two alkanes, which it binds too weakly or not at all. In rev-vdW-DF2, 7 differences between them of over 0.2 eV (0.61 on average) were 25% off, and 100% had the right sign. So rev-vdW-DF2 missed our pass mark (0.2 eV and 25%, with differences under 50% off and 85% right in sign). Trends between faces are barely tested. No measured case had a halogen, a precursor or a large ligand, or was on Mo or a compound.", "In all 26 whole reactions that were checked against tabulated enthalpies (of metal halides, carbonyls and RuO₄), all four methods put the way from the gaseous precursor to the film too far uphill, by a mean 1.6 to 1.9 eV a molecule (47% to 57% of the mean size). Their spread doesn't show this error, and how it's shared among the steps is unknown.", "A random 75 early fragments were searched again, about three times as hard and from another seed. In rev-vdW-DF2 that found a state over 0.1 eV lower (3% of a mean formation energy) in 6 of them, by at most 0.8 eV. The larger ones among them had had about 50 to 65 starts on PET-MAD, where later ones have 112."], "first_starts_that_became_something_else_on_PET-MAD": {"Ir(MeCp)* + O*": 1, "IrO(CH3C(CH)CHCHCH)*": 1}, "formation_energy_eV": {"reaction": "Ir(solid) + 6 CH4(g) + H2O(g) → IrO(MeCp)* + 9.5 H2(g)", "rev-vdW-DF2": 4.78, "r²SCAN+rVV10": 5.22, "optB88-vdW": 4.81, "RPBE": 7.14, "range": "2.36 eV, 43% of their mean size (0.44 eV without RPBE)", "signs": "agree"}, "in_rev-vdW-DF2": {"bonded": "Ir to 5 Ir; C to 1 Ir (×4); O to 1 Ir", "bonds_to_the_slab_Å": {"Ir1–Ir(s)": [2.56, 2.56, 2.67, 2.68, 2.69], "C6–Ir(s)": [2.28], "C7–Ir(s)": [2.19], "C9–Ir(s)": [2.21], "C11–Ir(s)": [2.25], "O15–Ir(s)": [2.04]}, "own_bonds_Å": {"C2–C6": 1.5, "C6–C7": 1.44, "C7–C9": 1.49, "C9–C11": 1.43, "Ir1–C13": 2.12, "C6–C13": 1.49, "C11–C13": 1.48, "Ir1–O15": 1.89}, "bader_charge_e": -0.33, "bader_charges_e": {"Ir1": 0.47, "C2": 0.04, "C6": -0.06, "C7": -0.09, "C9": -0.08, "C11": -0.08, "C13": -0.11, "O15": -0.75}, "work_function_eV": {"clean": 5.53, "with_it": 4.47}, "d_band_centre_of_the_bonded_atoms_when_clean_eV": -2.1, "largest_move_of_a_slab_atom_Å": 0.2, "wavenumbers_cm-1": "77 100 120 122 133 135 156 190 213 319 335 368 376 409 578 602 612 639 760 793 832 850 875 905 923 956 974 1004 1036 1137 1196 1260 1293 1330 1357 1389 1416 1433 2912 2974 3008 3028 3084 3097 3112", "poses_and_their_eV_above_it_on_the_structures_mesh": [["Ir to 5 Ir; C to 1 Ir (×4); O to 1 Ir", 0.0], ["Ir to 5 Ir; C to 1 Ir (×4); O to 1 Ir", 0.09], ["Ir to 5 Ir; C to 1 Ir (×2); O to 2 Ir", 0.19], ["Ir to 3 Ir; C to 1 Ir (×4); O to 1 Ir", 0.2], ["Ir to 5 Ir; C to 1 Ir (×2); C to 2 Ir; O to 1 Ir", 0.41]], "structure_Å": "Ir1 0.00 0.00 0.70; C2 -2.89 0.44 3.06; H3 -2.80 0.35 4.16; H4 -2.52 1.43 2.77; H5 -3.96 0.38 2.80; C6 -2.11 -0.66 2.41; C7 -2.61 -1.96 2.05; H8 -3.64 -2.29 2.24; C9 -1.47 -2.92 2.05; H10 -1.61 -3.99 2.22; C11 -0.28 -2.20 2.38; H12 0.63 -2.64 2.79; C13 -0.63 -0.77 2.57; H14 -0.14 -0.18 3.35; O15 1.10 1.36 1.40; Ir(s) -1.06 0.97 -1.42; Ir(s) 1.15 -0.84 -1.42; Ir(s) 1.50 1.84 -0.54; Ir(s) -0.34 -2.61 0.17; Ir(s) -2.49 -0.85 0.17"}, "notes_on_the_results": {"doubts": ["It has a ring that lies on the slab, and holds its Ir by only one carbon, so it's well on the way to splitting."]}, "run_times": ["a search for a fragment's poses with the learned potential PET-MAD (87 atoms): 791 s on 16 vCPUs (AMD EPYC).", "relaxations with a learned potential, and not DFT (87 atoms): 37 s on one shared H100.", "rev-vdW-DF2 relaxation of a slab, 6 runs (72 to 87 atoms): 37 to 428 s each on 16 vCPUs (AMD EPYC, Intel Xeon).", "rev-vdW-DF2 single point on a slab, with a search for lower electronic states, 3 runs (72 to 87 atoms): 43 to 546 s each on 16 vCPUs (AMD EPYC).", "r²SCAN+rVV10 single point on a slab, with a search for lower electronic states, 2 runs (72 to 87 atoms): 302 to 1,122 s each on 16 vCPUs (AMD EPYC, Intel Xeon).", "optB88-vdW single point on a slab, with a search for lower electronic states, 2 runs (72 to 87 atoms): 76 to 251 s each on 16 vCPUs (AMD EPYC, Intel Xeon).", "RPBE single point on a slab, with a search for lower electronic states, 2 runs (72 to 87 atoms): 53 to 65 s each on 16 vCPUs (AMD EPYC).", "rev-vdW-DF2 force constants of an adsorbate by finite differences in the DFT code, 3 runs (87 atoms): 688 to 1,758 s each on 16 vCPUs (AMD EPYC, Intel Xeon)."]}